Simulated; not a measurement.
{"title": "On ScF₃(100) at its fivefold site, one Sc atom takes 1 en", "sort": "ligand addition", "process": "A model of a step in thermal atomic layer etching. Materials and reagents are varied systematically, so this pair needn't be a known or workable etch.", "surface": "ScF₃(100) at its fivefold site. The reacting atom is one of the top Sc atoms, chosen for its low coordination. It starts with 5 F as neighbours, of which no F is terminal.", "notation": "Each energy is that of its equation's right side less the left, so it's negative where energy is released. What isn't in square brackets is a gas. en is ethylenediamine.", "series": [{"series": "On fluorides and fluorinated surfaces, a metal atom takes 1 en", "what_changes": "the surface", "here": "ScF₃(100) at its fivefold site"}, {"series": "On ScF₃(100) at its fivefold site, one Sc atom takes 1 of a neutral base", "what_changes": "the ligand", "here": "en"}], "method": {"slab": "The slab was cut from the crystal, at r²SCAN+rVV10's lattice, as a stoichiometric and nonpolar one whose ending the learned potential PET-MAD chose. Both its sides were relaxed in r²SCAN+rVV10 before its lowest atoms were held. For this record DFT relaxed all but the 35 held atoms of the slab's 120 (Sc₃₀F₉₀), in a periodic cell of 12.72 by 12.72 Å at 90° (1.62 nm²) that is 32.5 Å high.", "dft": "Plane-wave PAW DFT in our DFT code, with a cutoff of 570 eV (around which the plane waves fade out), the Γ point alone, Gaussian smearing of 0.02 eV and a dipole correction. Each gas is one molecule in a box, at the same cutoff. Structures were converged on r²SCAN+rVV10's own forces, to 0.03 eV/Å unless a doubt says otherwise, by our optimiser, in which a learned potential only chooses the next point. Each energy is then a single point with a search for lower electronic states, magnetic ones included. The values in HSE06-D3(BJ), rev-vdW-DF2, RPBE and ωB97M-V are such single points on r²SCAN+rVV10's structures, and not those methods' own minima or saddles. RPBE has no dispersion term, so can put a state that dispersion binds, as it does a large adsorbed molecule, far too high.", "search": "Each changed surface was searched with the potential PET-MAD-S 1.6, learned from r²SCAN without spin, with D3(BJ) added, in 144 to 528 relaxations from random starts, short hot dynamics, ligands placed anew and hops of anions. Only forms in which every ligand is whole and bonded to the reacting atom, and no other metal atom has moved by over 1.6 Å, were counted. Those counts include a deeper search, from new starts and with more moves of anions, for the surface without its Sc atom and 3 F. The vacancy was also searched without the limit on moves. More starts were then made from these states' forms and their relatives' (with other ligands, or more or fewer, on this slab or a like one), and most were first relaxed and ranked with a second learned potential. Such a start led DFT to the given form of [the surface without its Sc atom and 3 F] and [the surface without its Sc atom and 3 F, with its other metal atoms free to change sites]. This record's counts and times leave out that ranking, and the starts that weren't kept. Molecules' shapes and spins were searched with the learned potential OrbMol-v2. DFT relaxed the lowest one or few of each, and its own lowest is given. A lower form may exist.", "crystal": "The bulk crystal is ScF₃ in the space group Pm-3m, relaxed in r²SCAN+rVV10, with a 5×5×5 mesh of k-points."}, "known_errors": ["This sort of step hasn't been checked against measurements on surfaces.", "A search with twice the effort and another seed led DFT to a form of one of the changed surfaces over 0.1 eV lower in 11 of 46 repeated cases (by up to 1.33 eV). Those repeats were made without any deeper search. On halides, slabs with 1.5 to 2.1 times the atoms changed 12 cases' energies by 0.076 eV on average (2.1% of their mean size), and by at most 0.22. VASP, on the same structures and where it found the same total moments, changed 26 cases' energies by 0.035 eV on average (1.3% of their mean size), and by at most 0.18. A finer k-mesh changed 24 cases' energies by 0.007 eV on average (0.2% of their mean size), and by at most 0.08.", "With two or more ligands on the atom, one search alone can miss a far lower form. ", "Molecules and crystals passed our check of the changes between like cases, against measured or tabulated enthalpies, which include the vibrations that these energies lack. r²SCAN+rVV10's mean errors, with their shares of the enthalpies' mean size, were 0.17 eV (5%) for 19 sublimations of halides, 0.10 eV (9%) for 13 gaseous dimers and adducts, 0.31 eV (33%) for 9 gas reactions that each exchange two to four F for Cl (half of it from InF₃ alone) and 0.33 eV (35%) for 4 reactions that form gaseous acetylacetonates. In the first two groups its values mostly lie above the enthalpies. On r²SCAN+rVV10's structures the four shares were 4, 8, 50 and 52% in HSE06-D3(BJ); 11, 10, 39 and 46% in rev-vdW-DF2; 43, 42, 41 and 53% in RPBE; 4, 5, 35 and 24% in ωB97M-V.", "Energies are electronic ones, extrapolated to no smearing, with no zero-point, thermal or entropy terms and no spin–orbit coupling. They hold for this slab and coverage, and the slab's size wasn't varied for this case.", "These are differences between minima. No barrier was calculated, nor any decomposition of the ligands, and each gas is the one written molecule, though some would condense or form larger ones."], "doubts": ["Some of these results are doubtful; see the notes after them."], "values": [{"quantity": "energy to take up the last ligand", "definition": "[the starting surface] + en → [the surface with 1 en on its Sc atom]", "eV": {"r²SCAN+rVV10": -2.58, "HSE06-D3(BJ)": -2.45, "rev-vdW-DF2": -2.26, "RPBE": -1.14, "ωB97M-V": -2.55}, "agreement": "The 4 methods with dispersion agree on the sign, and span 0.32 eV, or 12% of r²SCAN+rVV10's value. RPBE, without dispersion, has the same sign as r²SCAN+rVV10."}, {"quantity": "energy for the atom to leave with its ligands", "definition": "[the surface with 1 en on its Sc atom] → [the surface without its Sc atom and 3 F] + ScF₃(en)", "eV": {"r²SCAN+rVV10": 5.42, "HSE06-D3(BJ)": 5.86, "rev-vdW-DF2": 5.01, "RPBE": 4.12, "ωB97M-V": 5.47}, "agreement": "The 4 methods with dispersion agree on the sign, and span 0.85 eV, or 16% of r²SCAN+rVV10's value. RPBE, without dispersion, has the same sign as r²SCAN+rVV10."}, {"quantity": "energy for the atom to leave as its plain halide", "definition": "[the starting surface] → [the surface without its Sc atom and 3 F] + ScF₃", "eV": {"r²SCAN+rVV10": 5.04, "HSE06-D3(BJ)": 5.53, "rev-vdW-DF2": 4.78, "RPBE": 4.57, "ωB97M-V": 5.09}, "agreement": "The 4 methods with dispersion agree on the sign, and span 0.75 eV, or 15% of r²SCAN+rVV10's value. RPBE, without dispersion, has the same sign as r²SCAN+rVV10."}, {"quantity": "energy of the whole removal from this site", "definition": "[the starting surface] + en → [the surface without its Sc atom and 3 F] + ScF₃(en)", "eV": {"r²SCAN+rVV10": 2.83, "HSE06-D3(BJ)": 3.41, "rev-vdW-DF2": 2.75, "RPBE": 2.98, "ωB97M-V": 2.92}, "agreement": "The 4 methods with dispersion agree on the sign, and span 0.66 eV, or 23% of r²SCAN+rVV10's value. RPBE, without dispersion, has the same sign as r²SCAN+rVV10."}, {"quantity": "energy of the vacancy's healing", "definition": "[the surface without its Sc atom and 3 F] → [the surface without its Sc atom and 3 F, with its other metal atoms free to change sites]", "eV": {"r²SCAN+rVV10": -0.47, "HSE06-D3(BJ)": -0.46, "rev-vdW-DF2": -0.44, "ωB97M-V": -0.5}}, {"quantity": "energy of the whole removal from the bulk crystal", "definition": "[one Sc atom's share of the bulk crystal] + en → ScF₃(en)", "eV": {"r²SCAN+rVV10": 1.56, "HSE06-D3(BJ)": 1.58, "rev-vdW-DF2": 1.24, "RPBE": 0.89, "ωB97M-V": 1.61}, "agreement": "The 4 methods with dispersion agree on the sign, and span 0.37 eV, or 24% of r²SCAN+rVV10's value. RPBE, without dispersion, has the same sign as r²SCAN+rVV10."}], "notes": ["The energies of leaving and removal are to the vacancy at the atom's own site. Adding the energy of healing gives them once its neighbours have moved. The healed form includes a wider rearrangement of the slab."], "states": {"about": "All of these are r²SCAN+rVV10's, unless a key names another method. An atom's number is its place in the cell, and a bonded neighbour is any atom within about 1.3 times the sum of the covalent radii. A slab's gap and edges are those of the whole thin slab at its k-points, surface states and underside included, so they aren't the material's own. Where a molecule has no bound empty level, its LUMO is a state of its box. The dipole is the whole cell's, and is positive where its positive end is on top. Numbers differ from state to state. Positions are those of the reacting atom, its ligands and their bonded neighbours, or of the atoms around a vacancy, with the vacuum along +z.", "each": [{"state": "the starting surface", "formula": "Sc₃₀F₉₀", "bonded_neighbours_Å": {"Sc23": "F70 1.92, F97 1.98, F98 1.99, F99 1.99, F92 1.99"}, "bonds_that_tie_it_to_the_surface_Å": {"Sc23": [1.92, 1.98, 1.99, 1.99, 1.99]}, "bader_charges_e": {"Sc23": 2.27}, "gap_eV": {"r²SCAN+rVV10": 5.96, "HSE06-D3(BJ)": 7.66}, "band_edges_from_the_vacuum_eV": {"r²SCAN+rVV10": {"highest_filled": -10.08, "lowest_empty": -4.12}, "HSE06-D3(BJ)": {"highest_filled": -11.18, "lowest_empty": -3.52}}, "dipole_e_Å": 0.01, "positions_Å": "Sc23 8.91 1.27 15.91; F70 8.82 1.41 13.99; F92 10.78 0.63 16.08; F97 9.55 3.12 16.28; F98 7.06 1.87 16.30; F99 8.31 -0.61 16.11"}, {"state": "the surface with 1 en on its Sc atom", "formula": "Sc₃₀C₂H₈N₂F₉₀", "other_starts_relaxed_by_dft_lie_higher_by_eV": [0.0, 0.01, 0.12], "bonded_neighbours_Å": {"Sc23": "F97 2.06, F98 2.07, F99 2.07, F92 2.08, F70 2.11, N124 2.36, N121 2.37"}, "bonds_that_tie_it_to_the_surface_Å": {"Sc23": [2.06, 2.07, 2.07, 2.08, 2.11]}, "ligands'_bonds_to_metal_atoms_Å": ["en: N121–Sc23 2.37, N124–Sc23 2.36"], "rise_from_its_starting_place_Å": 0.3, "bader_charges_e": {"Sc23": 2.24, "N121": -1.15, "N124": -1.15, "sum over the ligands": 0.19}, "gap_eV": {"r²SCAN+rVV10": 4.55, "HSE06-D3(BJ)": 5.95}, "band_edges_from_the_vacuum_eV": {"r²SCAN+rVV10": {"highest_filled": -7.65, "lowest_empty": -3.1}, "HSE06-D3(BJ)": {"highest_filled": -8.42, "lowest_empty": -2.47}}, "dipole_e_Å": 0.9, "positions_Å": "Sc23 8.91 1.27 16.21; F70 8.90 1.30 14.10; F92 10.84 0.57 15.87; F97 9.44 3.24 15.89; F98 6.99 1.95 15.89; F99 8.38 -0.70 15.87; N121 10.13 1.87 18.15; C122 9.37 1.87 19.41; C123 8.49 0.64 19.40; N124 7.71 0.69 18.15; H125 10.53 2.80 18.03; H126 10.91 1.22 18.24; H127 10.02 1.89 20.29; H128 8.75 2.77 19.44; H129 7.86 0.59 20.29; H130 9.11 -0.26 19.38; H131 7.27 -0.22 18.03; H132 6.95 1.37 18.27"}, {"state": "en", "formula": "C₂H₈N₂", "other_starts_relaxed_by_dft_lie_higher_by_eV": [0.15], "bader_charges_e": {"N4": -1.04}}, {"state": "the surface without its Sc atom and 3 F", "formula": "Sc₂₉F₈₇", "other_starts_relaxed_by_dft_lie_higher_by_eV": [0.4, 0.5, 0.62, 0.79], "bonded_neighbours_Å": {"Sc13": "F39 1.91, F69 2.00, F68 2.00, F70 2.00, F61 2.01", "Sc25": "F100 1.99, F109 2.03, F77 2.04, F90 2.04, F99 2.08, F101 2.21", "Sc23": "F97 2.00, F108 2.01, F95 2.02, F71 2.03, F92 2.11, F96 2.16", "Sc24": "F74 1.98, F98 2.00, F94 2.00, F108 2.13, F97 2.13, F99 2.14", "Sc28": "F86 2.00, F105 2.01, F106 2.03, F89 2.04, F109 2.11, F100 2.14", "F95": "Sc23 2.02, Sc22 2.11", "F90": "Sc25 2.04, Sc29 2.09"}, "gap_eV": {"r²SCAN+rVV10": 5.6, "HSE06-D3(BJ)": 7.32}, "dipole_e_Å": 0.18, "positions_Å": "Sc13 8.92 1.25 11.89; Sc23 7.74 -3.77 15.88; Sc24 6.18 -6.68 15.83; Sc25 3.96 2.60 15.89; Sc28 1.01 4.07 15.81; F90 2.55 1.25 15.30; F95 9.05 -5.18 15.27"}, {"state": "ScF₃(en)", "formula": "ScC₂H₈N₂F₃", "bonded_neighbours_Å": {"Sc1": "F2 1.88, F4 1.88, F3 1.88, N5 2.37, N8 2.37"}, "bader_charges_e": {"Sc1": 2.12, "F2": -0.76, "F3": -0.76, "F4": -0.76, "N5": -1.1, "N8": -1.1}, "homo_lumo_gap_eV": {"r²SCAN+rVV10": 6.68, "HSE06-D3(BJ)": 7.35}, "positions_Å": "Sc1 8.90 7.29 9.65; F2 9.78 6.07 8.52; F3 7.40 6.60 10.55; F4 9.99 8.20 10.89; N5 9.63 9.05 8.24; C6 9.02 8.97 6.91; C7 7.52 8.82 7.09; N8 7.27 7.67 7.97; H9 10.63 8.90 8.20; H10 9.49 9.96 8.66; H11 9.24 9.83 6.27; H12 9.42 8.07 6.42; H13 7.02 8.73 6.11; H14 7.11 9.71 7.57; H15 6.34 7.68 8.38; H16 7.35 6.80 7.46"}, {"state": "ScF₃", "formula": "ScF₃", "bonded_neighbours_Å": {"Sc1": "F3 1.84, F4 1.84, F2 1.84"}, "bader_charges_e": {"Sc1": 2.16, "F4": -0.72}}, {"state": "the surface without its Sc atom and 3 F, with its other metal atoms free to change sites", "formula": "Sc₂₉F₈₇", "other_starts_relaxed_by_dft_lie_higher_by_eV": [0.77, 0.79, 0.99, 1.0, 1.0, 1.1, 1.26], "bonded_neighbours_Å": {"Sc29": "F69 1.92, F96 1.96, F97 2.02, F91 2.02, F95 2.12", "F95": "Sc22 2.11, Sc29 2.12", "F69": "Sc29 1.92, Sc13 2.10", "F97": "Sc29 2.02, Sc23 2.17", "F96": "Sc29 1.96, Sc25 2.12", "F91": "Sc29 2.02, Sc26 2.12", "Sc26": "F81 1.95, F103 2.03, F104 2.04, F98 2.08, F109 2.09, F91 2.12", "Sc21": "F63 1.96, F105 2.04, F93 2.07, F107 2.10, F108 2.10, F92 2.10"}, "gap_eV": {"r²SCAN+rVV10": 5.53, "HSE06-D3(BJ)": 7.13}, "dipole_e_Å": 1.14}]}, "notes_on_the_results": {"doubts": ["In the surface without its Sc atom and 3 F, 3 atoms that lay over 6 Å from the site have moved by over 0.9 Å, so its energy includes a wider rearrangement, and may depend on the cell.", "Against the bulk crystal the vacancy costs 1.28 eV in r²SCAN+rVV10 but 1.83 in HSE06-D3(BJ), so its form may be peculiar to the former."]}, "run_times": ["r²SCAN+rVV10 relaxation in our DFT code, with the learned potential PET-MAD choosing the steps, 19 runs (116 to 132 atoms): 44 to 1,283 s each on 16 vCPUs (AMD EPYC, AMD EPYC 9755, Intel Xeon).", "r²SCAN+rVV10 single point in our DFT code, with a search for lower electronic states, 19 runs (116 to 132 atoms): 87 to 398 s each on 16 vCPUs (AMD EPYC, AMD EPYC 9755, Intel Xeon).", "search for low forms with the learned potential PET-MAD and D3(BJ), 3 runs (116 to 132 atoms): 1,313 to 2,608 s each on 16 vCPUs (AMD EPYC, Intel Xeon).", "search for low forms with the learned potential PET-MAD and D3(BJ), 3 runs (116 to 120 atoms): 1,536 to 3,007 s each on 32 vCPUs (AMD EPYC).", "rev-vdW-DF2 single point in our DFT code, with a search for lower electronic states, 4 runs (116 to 132 atoms): 55 to 156 s each on 16 vCPUs (AMD EPYC, AMD EPYC 9755, Intel Xeon).", "RPBE single point in our DFT code, with a search for lower electronic states, 4 runs (116 to 132 atoms): 38 to 95 s each on 16 vCPUs (AMD EPYC, AMD EPYC 9755, Intel Xeon).", "HSE06-D3(BJ) single point in our DFT code, with a search for lower electronic states, 3 runs (116 to 120 atoms): 18 to 24 s each on one H100.", "ωB97M-V single point in our DFT code, with a search for lower electronic states (120 atoms): 54 s on one H200.", "HSE06-D3(BJ) single point in our DFT code, with a search for lower electronic states (132 atoms): 891 s on 16 vCPUs (AMD EPYC 9755).", "a run of our DFT code that needed more memory (132 atoms): 768 s on 16 vCPUs (AMD EPYC).", "ωB97M-V single point in our DFT code, with a search for lower electronic states (132 atoms): 1,543 s on 32 vCPUs (AMD EPYC).", "search for a molecule's low forms with the learned potential OrbMol-v2, 3 runs (4 to 16 atoms): 13 to 44 s each on 8 vCPUs (AMD EPYC).", "r²SCAN+rVV10 relaxation of a molecule in our DFT code, with the learned potential OrbMol-v2 choosing the steps, 4 runs (4 to 16 atoms): 16 to 51 s each on 16 vCPUs (AMD EPYC, Intel Xeon).", "r²SCAN+rVV10 single point of a molecule in our DFT code, with a search for lower electronic states, 4 runs (4 to 16 atoms): 37 to 91 s each on 8 vCPUs (AMD EPYC).", "rev-vdW-DF2 single point of a molecule in our DFT code, with a search for lower electronic states, 3 runs (4 to 16 atoms): 20 to 63 s each on 8 vCPUs (AMD EPYC, AMD EPYC 9755).", "RPBE single point of a molecule in our DFT code, with a search for lower electronic states, 3 runs (4 to 16 atoms): 9 to 27 s each on 8 vCPUs (AMD EPYC).", "HSE06-D3(BJ) single point of a molecule in our DFT code, with a search for lower electronic states, 2 runs (4 to 12 atoms): 24 to 32 s each on 8 vCPUs (AMD EPYC).", "ωB97M-V single point of a molecule in our DFT code, with a search for lower electronic states, 2 runs (4 to 12 atoms): 60 to 86 s each on 8 vCPUs (AMD EPYC).", "ωB97M-V single point in our DFT code, with a search for lower electronic states, 2 runs (116 atoms): 52 to 58 s each on one H100.", "HSE06-D3(BJ) single point of a molecule in our DFT code, with a search for lower electronic states (16 atoms): 10 s on one H100.", "ωB97M-V single point of a molecule in our DFT code, with a search for lower electronic states (16 atoms): 17 s on one H100.", "r²SCAN+rVV10 single point of the bulk crystal in our DFT code, with a search for lower electronic states (4 atoms): 5 s on 16 vCPUs (AMD EPYC).", "rev-vdW-DF2 single point of the bulk crystal in our DFT code, with a search for lower electronic states (4 atoms): 4 s on 16 vCPUs (AMD EPYC).", "RPBE single point of the bulk crystal in our DFT code, with a search for lower electronic states (4 atoms): 5 s on 16 vCPUs (AMD EPYC).", "HSE06-D3(BJ) single point of the bulk crystal in our DFT code, with a search for lower electronic states (4 atoms): 13 s on one H200.", "ωB97M-V single point of the bulk crystal in our DFT code, with a search for lower electronic states (4 atoms): 16 s on one H200."]}